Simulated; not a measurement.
{"formula": "KCo3Fe(PO4)3", "space_group": "Pnnm", "property": "electric field gradients and quadrupole couplings", "method": {"name": "r²SCAN+U (U = 2.3 eV on Co and 2.5 eV on Fe)", "program": "dft", "known_error": "In our tests on 74 crystals, none a known magnet or with a U, 83 quadrupole couplings lay typically 10% from the measured ones, but small ones can be far off, and in four salts with nearly degenerate d orbitals Fe's Mössbauer splittings were mostly 1.6 to 3 times too large."}, "notes": ["The gradients are for atoms at rest. Vzz is the tensor's principal value of largest size. A coupling is the size of eQVzz/h, for the isotope's tabulated quadrupole moment Q (Stone, IAEA, INDC(NDS)-0833, 2021). A site's number counts its element's sites in the structure's order.", "The gradients are those of the magnetic state, whose order, uneven filling of the orbitals or slight distortion can give a site a gradient or an asymmetry that the structure's symmetry forbids. Where it makes a site's atoms differ, the largest is given. An NQR line leaves out the hyperfine field of that order, which would split it.", "The remaining notes are on the crystal's structure and ground state.", "In our tests on oxides, the gap in r²SCAN with a U missed measured ones by 0.5 eV on average, and was about as often too wide as too narrow.", "r²SCAN+U can choose the wrong magnetic order, or give one to a crystal that really has none."], "caution": "Some of these results are doubtful; see the notes after them.", "values": {"sites": {"K": {"Vzz_1e21_V_per_m2": 2.48, "asymmetry": 0.6, "isotope": "39K", "quadrupole_coupling_size_MHz": 3.61, "highest_NQR_line_MHz": 1.91}, "Co1": {"Vzz_1e21_V_per_m2": -7.24, "asymmetry": 0.22, "Vzz_axis": "at 88° to its shortest bond (to O)", "isotope": "59Co", "quadrupole_coupling_size_MHz": 73.5, "highest_NQR_line_MHz": 15.7}, "Co2": {"Vzz_1e21_V_per_m2": 9.65, "asymmetry": 0.12, "Vzz_axis": "at 66° to its shortest bond (to O)", "isotope": "59Co", "quadrupole_coupling_size_MHz": 98.0, "highest_NQR_line_MHz": 21.0}, "Fe": {"Vzz_1e21_V_per_m2": 16.7, "asymmetry": 0.88}, "P1": {"Vzz_1e21_V_per_m2": 1.92, "asymmetry": 0.94}, "P2": {"Vzz_1e21_V_per_m2": -1.61, "asymmetry": 0.19}, "P3": {"Vzz_1e21_V_per_m2": -2.58, "asymmetry": 0.65}, "O1": {"Vzz_1e21_V_per_m2": 6.93, "asymmetry": 0.27, "isotope": "17O", "quadrupole_coupling_size_MHz": 4.29, "highest_NQR_line_MHz": 1.27}, "O2": {"Vzz_1e21_V_per_m2": 9.22, "asymmetry": 0.46, "isotope": "17O", "quadrupole_coupling_size_MHz": 5.71, "highest_NQR_line_MHz": 1.65}, "O3": {"Vzz_1e21_V_per_m2": 8.8, "asymmetry": 0.43, "isotope": "17O", "quadrupole_coupling_size_MHz": 5.44, "highest_NQR_line_MHz": 1.58}, "O4": {"Vzz_1e21_V_per_m2": 9.72, "asymmetry": 0.21, "isotope": "17O", "quadrupole_coupling_size_MHz": 6.02, "highest_NQR_line_MHz": 1.79}, "O5": {"Vzz_1e21_V_per_m2": 9.46, "asymmetry": 0.53, "isotope": "17O", "quadrupole_coupling_size_MHz": 5.86, "highest_NQR_line_MHz": 1.67}, "O6": {"Vzz_1e21_V_per_m2": 9.01, "asymmetry": 0.09, "isotope": "17O", "quadrupole_coupling_size_MHz": 5.58, "highest_NQR_line_MHz": 1.67}, "O7": {"Vzz_1e21_V_per_m2": 9.83, "asymmetry": 0.11, "isotope": "17O", "quadrupole_coupling_size_MHz": 6.08, "highest_NQR_line_MHz": 1.82}, "O8": {"Vzz_1e21_V_per_m2": 8.66, "asymmetry": 0.3, "isotope": "17O", "quadrupole_coupling_size_MHz": 5.36, "highest_NQR_line_MHz": 1.58}, "O9": {"Vzz_1e21_V_per_m2": 7.78, "asymmetry": 0.25, "isotope": "17O", "quadrupole_coupling_size_MHz": 4.81, "highest_NQR_line_MHz": 1.43}}}, "structure": {"cell": {"a": 9.682, "b": 16.552, "c": 6.189}, "sites": [["K", "4g", 0.2012, 0.0346, 0], ["Co", "4g", 0.0417, 0.5904, 0], ["Co", "8h", 0.2445, 0.297, 0.2508], ["Fe", "4g", 0.4841, 0.6406, 0], ["P", "4g", 0.0378, 0.2182, 0], ["P", "4g", 0.2887, 0.4617, 0], ["P", "4g", 0.4526, 0.1664, 0], ["O", "4g", 0.102, 0.3057, 0], ["O", "4g", 0.1208, 0.7752, 0], ["O", "4g", 0.131, 0.4766, 0], ["O", "4g", 0.3568, 0.5435, 0], ["O", "4g", 0.388, 0.8214, 0], ["O", "4g", 0.3813, 0.2528, 0], ["O", "8h", 0.0932, 0.6215, 0.2983], ["O", "8h", 0.0943, 0.1785, 0.2049], ["O", "8h", 0.1681, 0.9102, 0.3009]], "relaxed_in": "r²SCAN+U (U = 2.3 eV on Co and 2.5 eV on Fe)", "starting_structure": "a calculated one from the Materials Project"}, "ground_state": {"method": "r²SCAN+U", "program": "dft", "energy_above_hull_meV_per_atom": 1, "magnetic_order": "ferrimagnetic", "kind_of_order_is_decided_in_this_method": false}, "notes_on_the_results": {"notes": ["By Löwdin's projections, Co1's d orbitals hold 7.21 electrons, and dxy + dx²−y² − (dxz + dyz)/2 − dz² is −0.35, with z along the axis of Vzz; Co2's d orbitals hold 7.22 electrons, and dxy + dx²−y² − (dxz + dyz)/2 − dz² is +0.27, with z along the axis of Vzz. These counts move charge from anions to cations, so they compare only between sites with like neighbours, and to about 0.03 electron. A positive imbalance makes Vzz more positive, but uneven p orbitals, which aren't counted, often outweigh it.", "Where the asymmetry is near 1, Vzz's sign and axis say little.", "The remaining notes are on the crystal's structure and ground state.", "The magnetic order is undecided, since the lowest states are too close to rank with confidence.", "The electrons with a U may settle in several states, and this is the lowest that a search found in this cell."]}, "run_times": {"this_property": ["r²SCAN+U single point with electric field gradients (80 atoms, 40 k-points, spin-polarised): 9.6 min on 16 vCPUs (Intel Xeon).", "r²SCAN+U single point (80 atoms, 40 k-points, spin-polarised): 10 min on 16 vCPUs (Intel Xeon).", "Together these used 5.3 vCPU-hours."]}}